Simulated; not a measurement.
{"formula": "BaHg2TcF8", "space_group": "P-1", "property": "magnetic ground state among collinear orders", "method": {"name": "r²SCAN", "program": "dft", "known_error": "On insulators without a U in our tests, it told rightly whether a magnet has a net moment or is an antiferromagnet in 124 of 135, missed measured ordered moments by 0.4 μB on average, and gave an order to 9 of 22 that really have none. Its competing phases and elements may have used any of our builds. Put on one zero, their energies agreed within 0.13 meV per atom in nine of ten, but about one magnetic run in fifty ended in another state."}, "notes": ["The moments are spins alone, and a site's is that within a sphere whose radius is about 0.4 of its atom's shortest bond. That holds only a third to three quarters of a 4d or 5d ion's spin.", "A label such as F1 counts that element's sites, in the structure's order.", "The values with spin–orbit coupling rest on a further run, with no atom moved and the spins started along c. All the others leave it out."], "caution": "Some of these results are doubtful; see the notes after them.", "structure": {"cell": {"a": 4.567, "b": 7.383, "c": 7.4, "alpha": 76.93, "beta": 72.41, "gamma": 80.44}, "sites": [["Ba", "1a", 0, 0, 0], ["Hg", "2i", 0.4922, 0.3939, 0.66], ["Tc", "1b", 0, 0, 0.5], ["F", "2i", 0.045, 0.1956, 0.6291], ["F", "2i", 0.1074, 0.8109, 0.7054], ["F", "2i", 0.4154, -0.0099, 0.3322], ["F", "2i", 0.543, 0.77, 0.0643]], "relaxed_in": "r²SCAN", "starting_structure": "a calculated one from the Alexandria database"}, "values": {"magnetic_order": "antiferromagnetic", "kind_of_order_is_decided_in_this_method": true, "net_moment_μB_per_formula_unit": 0.0, "site_moments_μB": {"Tc": [1.7, -1.7], "F1": [0.05, -0.05], "F2": [0.07, -0.07], "F3": [0.08, -0.08]}, "with_spin_orbit": {"sizes_of_spin_moments_μB": {"Tc": 1.7}}, "without_it_on_the_same_k_points": {"sizes_of_spin_moments_μB": {"Tc": 1.7}}, "list_of_orders": [{"order": "the ground state's order (spins opposed in all of the Tc–Tc pairs at 4.57 Å, all at 7.38 Å, all at 7.40 Å and none at 7.43 Å)", "energy_meV_per_magnetic_atom": -1.1}, {"order": "spins opposed in all of the Tc–Tc pairs at 4.57 Å, none at 7.38 Å, all at 7.40 Å and none at 7.43 Å", "energy_meV_per_magnetic_atom": -1.1}, {"order": "spins opposed in all of the Tc–Tc pairs at 4.57 Å, all at 7.38 Å, none at 7.40 Å and all at 7.43 Å", "energy_meV_per_magnetic_atom": -1.1}, {"order": "spins opposed in all of the Tc–Tc pairs at 4.57 Å, none at 7.38 Å, none at 7.40 Å and all at 7.43 Å", "energy_meV_per_magnetic_atom": -1.1}, {"order": "parallel spins", "energy_meV_per_magnetic_atom": 0}]}, "ground_state": {"method": "r²SCAN", "program": "dft", "energy_above_hull_meV_per_atom": 87}, "notes_on_the_results": {"notes": ["By their coarse meshes of k-points, the list's energies can be several meV off.", "The crystal's relaxation moved far from the starting structure.", "Spins are opposed in all of the Tc–Tc pairs at 4.57 Å. The spins form alternating (111) layers, 4.0 Å apart.", "This is the lowest state found from nine collinear starts. The list's distances and energies, per Tc, are from rougher runs with fewer k-points, on the structure relaxed from parallel spins. With the full k-points, and relaxed only where that promised a gain, this state lies 1.1 meV per Tc below parallel spins. Relaxing this order promised next to no gain, so its structure is the one to which the parallel start relaxed. The list leaves out further states, from −0.1 up.", "Without a U, the gap in r²SCAN of a compound with moments on an open d shell can be several times too narrow."]}}